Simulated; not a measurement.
{"formula": "Fe3AuAl4", "space_group": "P4/mmm", "property": "magnetocrystalline anisotropy and orbital moments", "method": {"name": "r²SCAN with spin–orbit coupling, in the projected form, by second variation, summed by tetrahedra", "program": "dft", "known_error": "On 20 ferromagnetic metals in our tests, given their measured structures and orders, it had the measured easy direction for 16 and the anisotropy constant within a factor of two for 10, but another order can reverse its sign. r²SCAN has no unique form for spins that can tilt. On 60 random magnets with small cells, in the DFT code but with smearing, older PAW data and coarser k-meshes, the spin–orbit part in its multicollinear form, which we trust less, differed from the projected form's by a median of 21%, and had the other sign for 6. In the projected form, second variation came within 10% of self-consistent runs for 56 of the 58 of those that had both."}, "notes": ["In the calculated order, spins are opposed in all of the Fe1–Fe3 pairs at 2.90 Å and in none of the Fe1–Fe2 pairs at 3.11 Å. An element's sites are numbered as they come in the structure. The real crystal's pattern can be another.", "Spin–orbit coupling is added to the collinear state by second variation. In r²SCAN the spin moments within atomic spheres are Fe1 1.30, Fe2 2.53, Fe3 −1.60, Au −0.04 μB.", "With so heavy an element, second variation can be a third off a self-consistent result.", "The anisotropy is for 0 K, and includes the dipolar energy. We haven't tested the orbital moments against measurements.", "The remaining notes are on the crystal's structure and ground state.", "r²SCAN puts the magnetic metals Cr, Fe and Co too low in energy beside many of their compounds, so one that has been made can seem unstable, most of all where that element is among its competing phases.", "r²SCAN can give a metal moments that are too large, or that the real one lacks, and can choose the wrong order."], "caution": "The crystal's structure or ground state is in some doubt; see the notes after the results.", "values": {"anisotropy_constant_MJ_per_m3": -1.0, "anisotropy_energy_meV_per_magnetic_atom": -0.22, "easy_plane_at_right_angles_to": "c", "direction_is_clear_of_the_k_point_error": true, "field_that_turns_it_out_of_the_plane_T": 12, "spin_magnetisation_T": 0.2, "orbital_moments_μB": {"spins along c": {"Fe1": 0.053, "Fe2": 0.089, "Fe3": 0.033, "Au": -0.009}, "spins along a": {"Fe1": 0.036, "Fe2": 0.058, "Fe3": 0.034, "Au": 0.007}}}, "structure": {"cell": {"a": 4.108, "c": 6.222}, "sites": [["Fe", "1a", 0, 0, 0], ["Fe", "1b", 0, 0, 0.5], ["Fe", "1c", 0.5, 0.5, 0], ["Au", "1d", 0.5, 0.5, 0.5], ["Al", "4i", 0, 0.5, 0.2206]], "relaxed_in": "r²SCAN", "starting_structure": "a calculated one from the Alexandria database"}, "ground_state": {"method": "r²SCAN", "program": "dft", "energy_above_hull_meV_per_atom": 85, "magnetic_order": "ferrimagnetic"}, "notes_on_the_results": {"notes": ["The spins lie in the plane at right angles to c. Along c they cost 0.219 meV per magnetic atom more, so K = −1.00 MJ/m³, to within about 0.07 from the k-points and how they are summed.", "In meV per magnetic atom, the energy along a less that along c is made of −0.255 from spin–orbit coupling in second variation with smearing, +0.030 from removing the smearing and +0.006 from the dipolar fields between the atoms (without a sample's shape). Half the change in each element's spin–orbit energy is Fe +0.141, Au −0.387, Al −0.005. That splits what two elements cause together equally between them, and would add up to the first part if second order were exact.", "Orbital moments are means over a site's atoms, projected on orthogonalised (Löwdin) atomic orbitals, in second variation, and positive where parallel to the atom's spin.", "As a magnet it has no easy axis, and so no magnetic hardness.", "The dipolar part is summed over the spin density of the run without spin–orbit coupling. It leaves out each atom's field on itself, taking an atom to be all the points that lie nearest to it. With touching spheres as the atoms, it would be +0.005 meV per magnetic atom, in place of +0.006.", "In its projected form, r²SCAN sees the spin density only along the direction that is being tested, so a tilt of the spins away from that direction has no exchange field.", "The finest k-mesh has 11,664 points. The directions' energies are summed on it by tetrahedra, which have no smearing but converge more slowly with the k-mesh. The density, the spin and orbital moments and the elements' shares have a Gaussian smearing of 0.1 eV. The PAW data and the cutoff, of 561 eV, are the defaults of the DFT code.", "The remaining notes are on the crystal's structure and ground state.", "Against the structure on which the magnetic orders were first compared, the lowest one's relaxation strains the crystal by up to 1.8%."]}, "run_times": {"this_property": ["r²SCAN single point (8 atoms, 432 k-points, spin-polarised): 18 s on 4 vCPUs (Intel Xeon).", "NumPy and SciPy, dipolar sum over the spin density: 4 s on 4 vCPUs (Intel Xeon).", "r²SCAN single point with force-theorem magnetic anisotropy, continued from the converged state, 2 runs (8 atoms, 432 k-points, spin-polarised): 2.1 min (3,456-point k-mesh for the non-self-consistent bands) and 4.0 min (11,664-point k-mesh for the non-self-consistent bands) on 4 vCPUs (Intel Xeon).", "Together these used 26 vCPU-minutes."]}}